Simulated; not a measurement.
{"formula": "ZnAs", "space_group": "Pbca", "property": "an insulator's quasiparticle gap, as photoemission measures it", "method": {"name": "G₀W₀, starting from the crystal as relaxed in r²SCAN", "program": "dft", "settings": {"start": "PBE"}, "as_run": ["G₀W₀ from PBE, by the DFT code, on the structure that r²SCAN relaxed in the DFT code, with the screening's full dependence on frequency and without spin–orbit coupling or phonons."], "by_quantity": ["band gap, least direct gap: G₀W₀ from PBE"], "in_general": "One step of many-body perturbation theory corrects a starting functional's band edges for screened exchange and correlation. Excitons, phonons and spin–orbit coupling, which usually lower absorption edges, are left out. Started from r²SCAN it averaged 0.1 eV above 24 simple solids' measured gaps, and started from HSE06 0.3, scattering by 0.2. From r²SCAN, shallow filled d levels left gaps too narrow, by 1.4 eV in CuCl and 0.5 in ZnO, probably partly because our basis is incomplete. The DFT code calculates the quasiparticle levels. Our own scripts extrapolate them in plane waves and k-points, interpolate the corrections onto the crystal's denser bands, and for heavy atoms may estimate spin–orbit coupling from its effect in r²SCAN.", "caveats": ["One step of GW depends on its start. From PBE it usually leaves gaps too narrow, most with shallow filled d levels, or where it more than doubles PBE's gap."]}, "notes": ["G₀W₀ from PBE, by the DFT code, on the structure that r²SCAN relaxed in the DFT code, with the screening's full dependence on frequency and without spin–orbit coupling or phonons."], "caution": "Some of these results are doubtful; see the notes after them.", "structure": {"cell": {"a": 5.676, "b": 7.24, "c": 7.563}, "sites": [["Zn", "8c", 0.0361, 0.1149, 0.1333], ["As", "8c", 0.1367, 0.5738, 0.8991]], "relaxed_in": "r²SCAN", "starting_structure": "a measured one from the Crystallography Open Database"}, "values": {"band_gap_by_G₀W₀_from_PBE_in_eV": 0.72, "least_direct_gap_by_G₀W₀_from_PBE_in_eV": 1.12, "excess_of_the_least_direct_gap_over_the_band_gap_by_G₀W₀_from_PBE_in_eV": 0.4}, "notes_on_the_results": {"notes": ["Band gap by G₀W₀: 0.72 eV, indirect, from a point near k = (0.45, 0, 0) to a point near k = (0.28, 0.24, 0.12). At their nearest, the two edges' k-points lie 0.30 Å⁻¹ apart. The least direct gap is 1.12 eV, at a point near k = (0.47, 0, 0). Here k is in the reciprocal axes of the conventional cell.", "In PBE, G₀W₀'s two edge states lie 0.28 eV apart. With bare exact exchange in place of PBE's exchange and correlation they would lie 5.2 eV apart, so screening takes back 4.5 eV. The quasiparticles' weights Z are 0.76 at the top and 0.77 at the bottom.", "Convergence: 16 k-points, with the screening and the empty bands cut off at 100 eV, give an unconverged 0.69 eV. Extrapolating the mesh, from 8 and 16 points, changes that by +0.02 eV. Extrapolating the basis, by runs with harder PAW files and cutoffs of up to 260 eV on a coarser mesh, and by a remainder that is fitted to higher cutoffs in small cells, changes it by +0.02 eV. An edge lies between the mesh's points, where the correction is interpolated. The numerical error is about ±0.08 eV, mostly from carrying the basis's effect from the coarser mesh to the edge states.", "So narrow a gap in PBE screens too strongly, and one step of GW from it is unreliable. Spin–orbit coupling changes r²SCAN's gap by under 0.02 eV."], "on_the_method": {"caveats": ["So narrow a gap in PBE screens too strongly, and one step of GW from it is unreliable.", "An edge lies between the mesh's points, where the correction is interpolated. The numerical error is about ±0.08 eV, mostly from carrying the basis's effect from the coarser mesh to the edge states."], "uncertainty_of_the_calculation": {"band gap": "0.08 eV"}}}, "run_times": {"this_calculation": ["G₀W₀@PBE quasiparticle energies with their ground state, 4 runs (16 atoms): from 53 s (2 k-points, 814 bands, 100 eV screening cutoff) to 7.4 min (2 k-points, 1,636 bands, 165 eV screening cutoff) on 4 vCPUs (AMD EPYC), summing to 13 min.", "G₀W₀@PBE quasiparticle energies with their ground state, 2 runs (16 atoms): 5.2 min (16 k-points, 814 bands, 100 eV screening cutoff) and 11 min (2 k-points, 3,099 bands, 260 eV screening cutoff) on 16 vCPUs (Intel Xeon).", "r²SCAN single point with band energies, 2 runs (16 atoms, 72 k-points): 8 s (bands at 2 k-points) and 9 s (bands at 5 k-points) on 4 vCPUs (AMD EPYC).", "r²SCAN+SOC single point with band energies (16 atoms, 48 k-points, with a search for the band edges over many further k-points): 47 s on 16 vCPUs (AMD EPYC).", "Together these used 5.5 vCPU-hours."]}}